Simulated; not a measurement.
{"formula": "La3InO6", "space_group": "Cmc2_1", "property": "point defect", "of": {"defect": "interstitial La"}, "method": {"name": "HSE06 supercell at one k-point, with the atoms held where r²SCAN left them after a search in PBEsol, and corrected for its size", "program": "VASP 6.6.1, with our DFT code for the band gap and the permittivities, and pydefect 0.10.1 for the correction", "known_error": "This sort of defect wasn't checked systematically, but donors' levels deeper than 0.1 eV were 0.3 eV from measured ones on average, and anion vacancies' 0.5 eV."}, "notes": ["Charges from +3 to +1 were calculated, in a supercell of 60 atoms whose images lie 9.6 Å apart. There, at one mean-value k-point, away from Γ, VASP relaxed nine defect structures with PBEsol, and then, with r²SCAN, the best at each charge that the defect held. A relaxation stops, often at its first step in the second functional, once it is predicted to gain under 4 meV more in the first or 8 meV in the second, and that gain is counted. One that runs out of steps may have up to 50 meV left. The size correction (after Kumagai and Oba) uses a static permittivity of 17.3 to 18.4 by axis.", "Where La has a partly filled d or f shell, its levels are less sure, since its structures and spins come from semilocal functionals, and a hybrid too can misplace such a shell.", "Only its likeliest places were calculated, so a lower one may have been missed. Only the nearest neighbours are listed, so longer bonds may be left out.", "The remaining notes are on the crystal's structure and ground state.", "The gap in r²SCAN is typically 20 to 30% too narrow, by our tests."], "caution": "Some of these results are doubtful; see the notes after them.", "values": {"host_band_gap_eV": 4.28, "stable_charges": null, "transition_levels": [{"charges": "+3/+1", "above_valence_band_eV": 3.0, "below_conduction_band_eV": 1.27}, {"charges": "+1/0", "above_valence_band_eV": null, "below_conduction_band_eV": null}]}, "structure": {"cell": {"a": 9.466, "b": 11.902, "c": 5.842}, "sites": [["La", "4a", 0, 0.1034, 0], ["La", "8b", 0.1958, 0.3934, 0.0432], ["In", "4a", 0, 0.314, 0.5678], ["O", "4a", 0, 0.2823, 0.2256], ["O", "4a", 0, 0.4681, 0.734], ["O", "8b", 0.1594, 0.0135, 0.2732], ["O", "8b", 0.1595, 0.2365, 0.7569]], "relaxed_in": "r²SCAN", "starting_structure": "a calculated one from the Alexandria database"}, "ground_state": {"method": "r²SCAN", "program": "our DFT code", "energy_above_hull_meV_per_atom": 29, "magnetic_order": "none"}, "notes_on_the_results": {"notes": ["VASP then ran HSE06 on three of the defect's structures and on the perfect cell, with the atoms held. Those are the states that were stable in r²SCAN or might become so, with any other spin that lay lowest in PBEsol but that neither of the two could hold, and the hybrid hasn't tested any other charge. The valence-band top is the perfect cell's highest level, moved by r²SCAN's step from its k-point to the true top, and the gap of 4.3 eV is HSE06's by our DFT code.", "The study in r²SCAN has these doubts. No charge more negative than +1 was calculated. The defect may rearrange again to take more carriers, so which of those are stable isn't known. The hybrid ran only on its structures, so a level beside a charge of 0 isn't settled here either.", "As the Fermi level rises through the gap, the defect's charge seems to go from +3 to +1, then 0. (+3/+1) lies 3.00 eV above the valence-band top and 1.27 eV below the conduction-band bottom. It takes more than one electron at once (negative U), and there the charge +2 lies 0.28 eV higher. (+1/0) isn't settled: at a charge of 0, its electron might trap itself in so polar a crystal, and no distortion that would trap it was calculated. It isn't known whether the defect can turn negative.", "Counting from the valence-band top, the study from r²SCAN's energies, in the same gap, has (+3/+1) at 2.92 eV; (+1/0) not settled. Not all of that study's levels are settled.", "At a charge of +3, it has 5 O at 2.20 to 2.60 Å, and one In atom has moved 1.8 Å away from it. At a charge of +1, it has 4 O at 2.22 to 2.70 Å, and one In atom has moved 1.9 Å away from it.", "HSE06 often makes so wide a gap too narrow, by a few tenths of an eV or, in the widest, by over 2 eV, so levels may lie further from one edge or both than is given, and one just inside the true gap may be missed."]}, "run_times": {"this_property": ["Our DFT code, r²SCAN single point (20 atoms, 32 k-points): 20 s on 4 vCPUs (Intel Xeon Platinum 8488C).", "Our DFT code, HSE06 single point with band energies (20 atoms, 16 k-points, bands at 2 k-points): 47 s on 16 vCPUs (AMD EPYC 9R45).", "Our DFT code, r²SCAN single point with band energies (20 atoms, 54 k-points, bands at 4 k-points): 64 s on 4 vCPUs (AMD EPYC 7R43).", "Our DFT code, r²SCAN DFPT Γ-point phonons, permittivity and Born charges with their ground state (20 atoms, 32 k-points, further k-points of its own for the field's response): 1.7 min on 16 vCPUs (AMD EPYC).", "pydefect, finite-size charge corrections, 15 runs: 2 to 5 s each on 4 vCPUs, summing to 48 s.", "Its runs, timed or not, include those on the perfect crystal, and the semilocal search for the defect's structures."]}}